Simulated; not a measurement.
{"formula": "CsBiZnTe3", "space_group": "Cmcm", "property": "lattice thermal conductivity", "of": {"temperature_K": 600}, "method": {"name": "the phonons' Boltzmann equation with three-phonon, four-phonon and isotope scattering, and wave-like tunnelling between branches, on forces from r²SCAN+rVV10", "program": "The DFT code, phono3py 4.13 and FourPhonon 1.3, with our own scripts for the force constants", "known_error": "In our tests near 300 K, some in PBEsol, crystals that were too anharmonic for this method or had imaginary modes came out at 0.3 to 4 times the measured value."}, "notes": ["The crystal is taken as perfectly ordered, and any mixing of its elements on one kind of site, as in a solid solution, would usually lower the conductivity, and greatly if their masses differ widely.", "An element's sites are numbered in the order in which the structure lists them.", "Wavevectors q are in the reciprocal axes of the conventional cell. After ≡ comes the shortest equivalent one.", "The vibrations are calculated without spin–orbit coupling, which can shift them with such heavy atoms.", "The remaining notes are on the crystal's structure and ground state.", "The ground state's two gaps alone don't show whether spin–orbit coupling has inverted the bands.", "Without spin–orbit coupling, the gap in r²SCAN+rVV10 of a compound of Pb, Bi or Po can be far wider than the real one, as it is in PbTe and Bi₂Te₃.", "With spin–orbit coupling a gap in r²SCAN+rVV10 is usually too narrow, unless the bands are inverted, so it needn't be nearer the real one than the gap without."], "caution": "Some of these results are doubtful; see the notes after them.", "structure": {"cell": {"a": 4.457, "b": 16.581, "c": 11.798}, "sites": [["Cs", "4c", 0, 0.2585, 0.25], ["Bi", "4a", 0, 0, 0], ["Zn", "4c", 0, 0.5453, 0.25], ["Te", "4c", 0, 0.9461, 0.25], ["Te", "8f", 0, 0.3734, 0.5564]], "relaxed_in": "r²SCAN+rVV10", "starting_structure": "a calculated one, made by putting other elements into a structure from the Materials Project or the Crystallography Open Database and relaxing it with the learned potential PET-OMat"}, "values": {"conductivity_W_per_m_K": null}, "ground_state": {"method": "r²SCAN+rVV10", "program": "dft", "energy_above_hull_meV_per_atom": 1, "magnetic_order": "none"}, "notes_on_the_results": {"notes": ["The conductivity isn't settled, since in displacements as large as thermal motion's at 600 K the cubic forces are 34.2% of the harmonic ones, and we trust force constants of the lattice at rest only up to 30%. The fitted force constants give no imaginary phonon.", "Its phonons' widths are on average 8.2% of their frequencies, where we trust this perturbation theory only up to 8%. The solution itself came to 0.50 W/(m K), as a mean over directions. That and the figures below may be far off, and count as no values. In our tests, crystals that were too anharmonic mostly came out at 0.4 to 0.9 times their measured conductivities, but CuI at 4 times. The force constants were fitted to the forces in 118 randomly displaced supercells, with Born charges found by perturbation theory with r²SCAN.", "By direction, the solution came to 0.69 W/(m K) along a, 0.24 along b and 0.59 along c.", "The heat capacity is 1.13 MJ/(m³ K). In displacements as large as classical thermal motion's, the cubic forces are 34% of the harmonic ones. The strongest bonds set that figure, which says little of a loosely held atom. Over all the modes, most of which carry little heat, the phonons' widths are on average 8.2% of their frequencies. Four-phonon collisions make 15% of the scattering of those that carry the heat.", "Half of the heat is carried by phonons below 28 cm⁻¹, and nine tenths below 86, in a spectrum that reaches 188. Half is carried by free paths of over 5.6 nm, in modes that hold 2.2% of the heat capacity. Half is carried by phonons that are faster than 1.2 km/s, and half by those that live longer than 4.4 ps. These medians follow whichever modes still carry the heat, so more scattering can raise them. Those figures are of the mean over directions. In the worst one, half of the heat is carried by modes that hold 0.28% of the heat capacity, and the carriers' velocities have a median component that way of 0.80 km/s, and their lifetimes a median of 7.9 ps. In the best, those are 1.7%, 1.1 km/s and 4.3 ps.", "By frequency, in steps of 10 cm⁻¹ from zero, the shares of the heat are 11, 22, 21, 13, 10, 5, 3, 4, 4 and 3%, with 5% above 100. By branch, counted from the lowest at each wavevector, the first 6 carry 19, 18, 18, 7, 8 and 3%, and the other 30 together 26%.", "These are the 8 modes with the largest shares of the heat on this mesh of 750 wavevectors, each with its number of equivalent wavevectors, its frequency, speed and lifetime, and their joint share: branch 3 at q = (1/15, 0, 0), ×2, 14 cm⁻¹, 2.7 km/s, 38 ps, 3.9%; branch 3 at q = (0, 1/5, 0), ×2, 8 cm⁻¹, 2.0 km/s, 47 ps, 1.9%; branch 2 at q = (0, 0, 1/5), ×2, 9 cm⁻¹, 1.6 km/s, 42 ps, 1.7%; branch 3 at q = (1/15, 1/5, 0), ×4, 17 cm⁻¹, 2.6 km/s, 11 ps, 1.7%; branch 1 at q = (1/15, 1/5, 0), ×4, 8 cm⁻¹, 1.2 km/s, 44 ps, 1.5%; branch 2 at q = (1/15, 0, 0), ×2, 8 cm⁻¹, 1.5 km/s, 45 ps, 1.4%; branch 2 at q = (1/15, 0, 1/5), ×4, 14 cm⁻¹, 1.7 km/s, 18 ps, 1.3%; branch 3 at q = (1/15, 1/5, 1/5), ×8, 23 cm⁻¹, 2.5 km/s, 4.5 ps, 1.2%. The modes nearest Γ also stand for the longer waves that the mesh misses, so their shares, and those of the lowest frequencies, depend on the mesh.", "It would be 15% higher without four-phonon scattering, the same with one isotope of each element, and 3% lower by relaxation times, which treat every collision as resisting the flow. Tunnelling between modes gives 29% of it, or 0.15 W/(m K), which is left out of the shares of the heat above. Our own correction for the longest sound waves, which phono3py's mesh samples poorly, gives 7% of the conductivity. In grains of 100 nm, whose walls scatter every phonon, it is 0.46 W/(m K), or 92% as much. That includes 0.15 W/(m K) of tunnelling, which was calculated again with the walls' scattering added to the modes' widths. Of the heat in those grains, tunnelling aside, half is carried below 31 cm⁻¹ and nine tenths below 87, and the lowest three branches carry 51%. With tunnelling, the conductivity within such a grain is 0.62 W/(m K) along a, 0.21 along b and 0.56 along c. Tunnelling isn't calculated again for the mean values without four-phonon scattering and with one isotope of each element, but is held at 0.15 W/(m K).", "By the fitted force constants, the lowest optical mode at Γ is 24 cm⁻¹, with 46% of its kinetic energy on Bi, 33% on Te (28% on Te2) and 20% on Cs; and the lowest mode of the waves that double the cell, at the zone-boundary point q = (1, 0, 0) ≡ (0, 1, 0), is 16 cm⁻¹, moving the atoms mostly along c, with 46% of its kinetic energy on Te (23% on Te1 and 23% on Te2) and 46% on Bi. Under 40 cm⁻¹ the fit can be off by tens of cm⁻¹, and can hide a weak instability. A mode can be low because its atoms are heavy, so these shares needn't show which atom is held most loosely.", "At 600 K its phonons are strongly damped. Heat then also shifts their frequencies, which is left out, and can change the value by a third or more.", "A separate calculation of its harmonic spectrum, by frozen waves, found no imaginary mode at its own wavevectors."]}, "run_times": {"this_property": ["Drawing of randomly displaced supercells: 2 s on 4 vCPUs (AMD EPYC).", "r²SCAN+rVV10 single point, 122 runs: from 6 s (48 atoms, 4 k-points) to 58 s (60 atoms, 12 k-points) on 16 vCPUs, summing to 32 min.", "r²SCAN DFPT permittivity and Born charges with their ground state (12 atoms, 81 k-points, 672-point k-mesh for the density and further k-points of its own for the field's response): 4.3 min on 16 vCPUs (AMD EPYC).", "phono3py and FourPhonon, phonon Boltzmann transport with three-phonon scattering and randomly sampled four-phonon processes, after a fit of force constants to given forces (12 atoms, 750 three-phonon q-points): 3.8 min on 16 vCPUs (AMD EPYC).", "Together these used 11 vCPU-hours."]}}